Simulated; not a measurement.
{"formula": "MnCr2Se4", "space_group": "Fd-3m", "property": "infrared spectrum", "method": {"name": "r²SCAN, from the harmonic vibrations at Γ and the Born charges, with those charges from Berry phases, and with the electronic permittivity in HSE06", "program": "dft", "known_error": "In our tests of r²SCAN on 200 measured infrared and Raman lines of 41 crystals, half of the frequencies were within 1.6% and nine in ten within 7%, soft ones worst, but no intensity was compared with a measurement; none of those tests was on a magnet."}, "notes": ["In our tests HSE06's electronic permittivity was 5% below the measured one in MnO, and 7 to 25% below PBEsol+U's in four oxides.", "By symmetry, the optical modes are A1g + Eg + 3T2g, seen in Raman spectra alone; 4T1u, seen in infrared spectra alone; and 2A2u + 2Eu + T1g + 2T2u, seen in neither.", "Only a few kinds of bond are examined in naming a mode's motion, so it may also stretch others.", "The lines are at their harmonic, transverse frequencies. Stability away from Γ wasn't calculated. Intensities are areas, averaged over directions and for a mole of the formula as it's written. A relative one has the largest as 100, and is null where symmetry forbids the line. Only the main shares of the kinetic energy are given.", "The remaining notes are on the crystal's structure and ground state.", "r²SCAN can choose the wrong magnetic order, or give one to a crystal that really has none."], "caution": "The crystal's structure or ground state is in some doubt; see the notes after the results.", "values": {"infrared_active_lines": 4, "strongest_line_cm-1": 258, "its_intensity_km_per_mol": 864, "total_intensity_km_per_mol": 1073, "highest_polar_longitudinal_frequency_cm-1": 288, "lines": [{"frequency_cm-1": 92, "symmetry": "T2u", "relative_intensity": null, "raman_active": false, "kinetic_energy": "Se 74%, Cr 26%"}, {"frequency_cm-1": 101, "symmetry": "T1u", "relative_intensity": 2, "raman_active": false, "kinetic_energy": "Se 56%, Mn 30%"}, {"frequency_cm-1": 111, "symmetry": "T2g", "relative_intensity": null, "raman_active": true, "kinetic_energy": "Se 52%, Mn 48%"}, {"frequency_cm-1": 138, "symmetry": "T1g", "relative_intensity": null, "raman_active": false, "kinetic_energy": "Se 100%"}, {"frequency_cm-1": 145, "symmetry": "Eg", "relative_intensity": null, "raman_active": true, "kinetic_energy": "Se 100%"}, {"frequency_cm-1": 146, "symmetry": "Eu", "relative_intensity": null, "raman_active": false, "kinetic_energy": "Se 78%, Cr 22%"}, {"frequency_cm-1": 170, "symmetry": "T2g", "relative_intensity": null, "raman_active": true, "kinetic_energy": "Se 95%"}, {"frequency_cm-1": 203, "symmetry": "A2u", "relative_intensity": null, "raman_active": false, "kinetic_energy": "Se 95%"}, {"frequency_cm-1": 217, "symmetry": "T1u", "relative_intensity": 10, "raman_active": false, "kinetic_energy": "Mn 55%, Se 34%", "motion": "stretches Mn–Se"}, {"frequency_cm-1": 217, "symmetry": "A1g", "relative_intensity": null, "raman_active": true, "kinetic_energy": "Se 100%"}, {"frequency_cm-1": 232, "symmetry": "T2g", "relative_intensity": null, "raman_active": true, "kinetic_energy": "Se 53%, Mn 47%", "motion": "stretches Mn–Se"}, {"frequency_cm-1": 233, "symmetry": "Eu", "relative_intensity": null, "raman_active": false, "kinetic_energy": "Cr 78%, Se 22%", "motion": "stretches Cr–Se"}, {"frequency_cm-1": 239, "symmetry": "T2u", "relative_intensity": null, "raman_active": false, "kinetic_energy": "Cr 74%, Se 26%", "motion": "stretches Cr–Se"}, {"frequency_cm-1": 258, "symmetry": "T1u", "relative_intensity": 100, "raman_active": false, "kinetic_energy": "Cr 75%, Se 22%", "motion": "stretches Cr–Se"}, {"frequency_cm-1": 281, "symmetry": "T1u", "relative_intensity": 12, "raman_active": false, "kinetic_energy": "Cr 78%, Se 22%", "motion": "stretches Cr–Se"}, {"frequency_cm-1": 288, "symmetry": "A2u", "relative_intensity": null, "raman_active": false, "kinetic_energy": "Cr 95%", "motion": "stretches Cr–Se"}]}, "structure": {"origin_choice": 2, "cell": {"a": 10.66}, "sites": [["Mn", "8a", 0.125, 0.125, 0.125], ["Cr", "16d", 0.5, 0.5, 0.5], ["Se", "32e", 0.2608, 0.2608, 0.2608]], "relaxed_in": "r²SCAN", "starting_structure": "a calculated one from the Alexandria database"}, "ground_state": {"method": "r²SCAN", "program": "dft", "energy_above_hull_meV_per_atom": 0, "magnetic_order": "ferromagnetic"}, "notes_on_the_results": {"notes": ["The Born charges, as means over directions and each element's atoms, are 2.01 for Mn, 1.98 for Cr and −1.49 for Se. A line's dipole needn't follow from the mean Born charges, since their principal values run from 1.36 to 3.21 for Cr. A flat surface's strongest phonon polariton, at which the permittivity is −1, lies at 287 cm⁻¹, and most of its motion is that of lines of higher frequency than the one at 258 cm⁻¹.", "The remaining notes are on the crystal's structure and ground state.", "The gap depends on the magnetic order: on the k-points of the final runs in r²SCAN, an order with opposed spins at +12.5 meV per Mn or Cr atom has a gap about 0.5 eV wider than the given order's.", "Without a U, the gap in r²SCAN of a compound with moments on an open d shell can be several times too narrow."]}, "run_times": {"this_property": ["r²SCAN finite-difference Γ-point phonons with their ground state (14 atoms, 4×4×4 k-mesh, spin-polarised): 48 s on 16 vCPUs (AMD EPYC).", "r²SCAN single point with Berry-phase polarisation (14 atoms, 5×5×5 k-mesh, spin-polarised): 48 s on 4 vCPUs (Intel Xeon).", "r²SCAN single point with Berry-phase polarisation, 4 runs (14 atoms, 5×5×5 k-mesh, spin-polarised): 15 to 28 s each on 16 vCPUs (AMD EPYC), summing to 94 s.", "HSE06 single point (14 atoms, 3×3×3 k-mesh, spin-polarised): 20 s on 16 vCPUs (AMD EPYC).", "HSE06 DFPT permittivity and Born charges with their ground state (14 atoms, 3×3×3 k-mesh, further k-points of its own for the field's response, spin-polarised): 9.6 min on 32 vCPUs (Intel Xeon).", "Together these used 5.9 vCPU-hours."]}}